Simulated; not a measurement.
{"formula": "Na2Mg(CO3)2", "space_group": "R-3", "property": "the elastic constants, and the bulk, shear and Young's moduli", "method": {"name": "small strains, starting from the crystal as relaxed in LAK", "program": "VASP 6.6.1", "run_in": "LAK", "as_run": ["VASP strained the relaxed crystal, in LAK."], "by_quantity": ["bulk modulus: LAK, Hill's mean"], "in_general": "The cell is strained slightly along each independent direction, its atoms are relaxed, and the elastic constants are read from the stresses, in the ground state's own method and magnetic order. The moduli are Hill's means for a dense polycrystal at 0 K. They say how a perfect crystal gives at first, and nothing of when it yields or breaks. Our DFT code, VASP or ABINIT gives the forces and stresses, and our own scripts fit the constants to them. Outside our DFT code they also relax the atoms, and they correct VASP's stress for its cutoff."}, "notes": ["VASP strained the relaxed crystal, in LAK."], "structure": {"cell": {"a": 4.906, "c": 16.222}, "sites": [["Na", "6c", 0, 0, 0.1957], ["Mg", "3a", 0, 0, 0], ["C", "6c", 0, 0, 0.4097], ["O", "18f", 0.0425, 0.4465, 0.2555]], "relaxed_in": "LAK", "starting_structure": "a measured one from the Crystallography Open Database"}, "values": {"bulk_modulus_in_GPa": 88, "shear_modulus_in_GPa": 46, "Young's_modulus_in_GPa": 116}, "notes_on_the_results": {"notes": ["Elastic constants in GPa (atoms relaxed under strains of about 1%, x along a and y in the plane of a and b): C₁₁ = 207, C₁₂ = 58.6, C₁₃ = 43.2, C₃₃ = 118, C₄₄ = 28.3, C₁₄ = −12.3, C₁₅ = 7.5.", "A polycrystal, by Hill's mean: bulk modulus 87.7 GPa, shear modulus 45.5 GPa, Young's modulus 116 GPa, Poisson's ratio 0.28."]}, "run_times": {"this_calculation": ["The learned potential PET-OMat, finite-difference Hessian to precondition DFT's relaxation, 5 runs (11 atoms): 8 to 11 s each on 4 vCPUs (Intel Xeon), summing to 49 s.", "VASP, LAK relaxation in a fixed cell for the elastic constants, 5 runs (11 atoms, 196 k-points): from 3.8 min (3 steps) to 17 min (11 steps) on 16 vCPUs (AMD EPYC), summing to 47 min.", "Together these used 13 vCPU-hours."]}}